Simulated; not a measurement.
{"formula": "Cs2CuHgBr6", "space_group": "I4/mmm", "property": "band gap", "method": {"name": "HSE06, without phonons or spin–orbit coupling, but for the values that name the coupling", "program": "dft", "known_error": "In our tests on 44 magnetic insulators of 3d metals, HSE06 missed the measured gap, mostly an edge of absorption, by 0.7 eV on average, and was usually too wide."}, "notes": ["Whether the gap is direct is judged in the zone of the magnetic cell, which is twice as large as the crystal's primitive cell and folds its bands.", "That is with the moments along c, and is only an estimate, since a magnet's band edges may be other states in the two methods.", "The remaining notes are on the crystal's structure and ground state.", "r²SCAN+rVV10 can choose the wrong magnetic order, or give one to a crystal that really has none."], "structure": {"cell": {"a": 7.7, "c": 10.955}, "sites": [["Cs", "4d", 0, 0.5, 0.25], ["Cu", "2a", 0, 0, 0], ["Hg", "2b", 0, 0, 0.5], ["Br", "4e", 0, 0, 0.271], ["Br", "8h", 0.2234, 0.2234, 0]], "relaxed_in": "r²SCAN+rVV10", "starting_structure": "a calculated one, made by putting other elements into a structure from the Materials Project or the Crystallography Open Database and relaxing it with the learned potential PET-OMat"}, "values": {"band_gap_eV": 1.59, "gap_type": "indirect", "least_direct_gap_eV": 1.64, "band_gap_with_spin_orbit_eV": 1.57, "sizes_of_the_largest_moments_within_atomic_spheres_μB": {"Cu": 0.52}}, "ground_state": {"method": "r²SCAN+rVV10", "program": "dft", "energy_above_hull_meV_per_atom": 0, "band_gap_eV": 0.59, "band_gap_with_spin_orbit_eV": 0.58, "magnetic_order": "antiferromagnetic"}, "notes_on_the_results": {"notes": ["The gap with spin–orbit coupling is HSE06's, less the 0.02 eV that the coupling takes from the gap in r²SCAN+rVV10 on this structure."]}, "run_times": {"this_property": ["HSE06 single point with band energies (20 atoms, 15 k-points, bands at 9 k-points, spin-polarised): 67 s on 32 vCPUs (Intel Xeon)."]}}